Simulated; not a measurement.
{"formula": "C12H12Eu2O16", "space_group": "P-1", "property": "effective masses", "method": {"name": "r²SCAN+rVV10 without spin–orbit coupling or phonons, as the bare bands' conductivity masses, averaged over each edge's carriers at 300 K", "program": "The DFT code and BoltzTraP2 26.3.1", "known_error": "We have no test on magnets or on bands as narrow as its electrons' and holes', whose masses depend strongly on the functional, and whose real carriers often hop as small polarons."}, "notes": ["A carrier's mass is the harmonic mean over directions.", "The distance to the next band is the least at one k-point, among the states within 0.1 eV of the edge.", "A density-of-states mass is that of one band with both spins which would hold as many carriers.", "Spin–orbit coupling on its heavy atoms can change the masses markedly.", "The moments are held in their order, which a real crystal may have lost at 300 K. Another order, even of nearly the same energy, can halve or double a heavy mass.", "Values are capped at 50 mₑ. A heavier mass is only rough, and the interpolation's noise can make it far too light.", "Coordinates of k are in the reciprocal axes of the conventional cell.", "The remaining notes are on the crystal's structure and ground state.", "r²SCAN puts Eu's filled 4f levels too high, which narrows the gap of a compound of divalent Eu or closes it, and its volume can be 5% too small. It also binds trivalent Eu too weakly, by about 0.6 eV for each Eu atom beyond its usual error, in our test against measurement.", "Beside the open 4f shell of trivalent Ce, Eu or Yb, the gap in r²SCAN+rVV10 usually opens at the 4f levels, and was 4 to 8 times too narrow in our tests on five oxides.", "r²SCAN+rVV10 can choose the wrong magnetic order, or give one to a crystal that really has none."], "caution": "Some of these results are doubtful; see the notes after them.", "structure": {"cell": {"a": 5.94, "b": 8.694, "c": 9.442, "alpha": 64, "beta": 78.25, "gamma": 86.85}, "sites": [["Eu", "2i", 0.0534, 0.251, 0.1603], ["H", "2i", 0.1404, 0.3224, 0.643], ["H", "2i", 0.164, 0.8597, 0.0468], ["H", "2i", 0.2844, 0.9408, 0.5265], ["H", "2i", 0.3462, 0.7391, 0.0108], ["H", "2i", 0.3163, 0.7872, 0.3153], ["H", "2i", 0.4112, 0.9357, 0.662], ["C", "2i", 0.2589, 0.3697, 0.3364], ["C", "2i", 0.2483, 0.9164, 0.27], ["C", "2i", 0.297, 0.4015, 0.5811], ["C", "2i", 0.3142, 0.4132, 0.8345], ["C", "2i", 0.384, 0.4364, 0.4211], ["C", "2i", 0.4118, 0.4646, 0.6603], ["O", "2i", 0.0738, 0.2822, 0.4081], ["O", "2i", 0.119, 0.959, 0.1701], ["O", "2i", 0.1575, 0.4977, 0.8769], ["O", "2i", 0.1996, 0.7893, 0.9876], ["O", "2i", 0.2739, 0.8979, 0.6425], ["O", "2i", 0.3027, 0.0202, 0.32], ["O", "2i", 0.3469, 0.4052, 0.1904], ["O", "2i", 0.3707, 0.2726, 0.9366]], "relaxed_in": "r²SCAN+rVV10", "starting_structure": "a measured one from the Crystallography Open Database"}, "values": {"electron_mass_mₑ": "over 50", "electron_masses_by_direction_mₑ": {"at 6° from b": 48, "at 29° from [11−1]": "over 50", "at 16° from [1−11]": "over 50"}, "electron_mass_within_layers_mₑ": "over 50", "electron_density_of_states_mass_mₑ": 14, "effective_density_of_conduction_states_at_300_K_per_cm3": 1.4e+21, "conduction_bottom_at": "zone-boundary point k = (0.5, 0, 0.5)", "distance_to_the_next_conduction_band_of_its_spin_eV": 0.0, "distance_to_the_conduction_bottom_of_the_other_spin_eV": 2.96, "hole_mass_mₑ": 17, "hole_masses_by_direction_mₑ": {"at 9° from [10−1]": 8.9, "at 26° from [1−11]": 23, "at 20° from the normal to the ac plane": 44}, "hole_mass_within_layers_mₑ": 13, "hole_density_of_states_mass_mₑ": 9.7, "effective_density_of_valence_states_at_300_K_per_cm3": 7.6e+20, "valence_top_at": "zone-boundary point k = (0, 0, 0.5)", "distance_to_the_next_valence_band_of_its_spin_eV": 0.0, "distance_to_the_valence_top_of_the_other_spin_eV": 0.09}, "ground_state": {"method": "r²SCAN+rVV10", "program": "dft", "energy_above_hull_meV_per_atom": 105, "magnetic_order": "ferromagnetic", "kind_of_order_is_decided_in_this_method": false}, "notes_on_the_results": {"notes": ["Electrons, whose edge lies at the zone-boundary point k = (0.5, 0, 0.5): 48.4 mₑ at 6° from b, 110 at 29° from [11−1] and 260 at 16° from [1−11], with a harmonic mean of 89. Within the layers the mass runs from 89 mₑ at 3° from [10−1] to 170 at 21° from a, with a harmonic mean of 120. Their density-of-states mass, that of one band with both spins which would hold as many carriers as all their valleys do, is 14.5 mₑ. At the edge's own wavevector, the next band of its spin lies 0.08 eV higher. Among the states within 0.1 eV of the edge, that vertical distance falls to zero. The other spin's edge lies about 2.96 eV higher.", "HSE06 puts the conduction bottom at zone-boundary point k = (0.5, 0, 0), so the electrons' masses may differ from these.", "The gap of these bands, 0.55 eV, is well under HSE06's, 2.82, so their edges may be other states than the real ones, or have other shapes.", "The remaining notes are on the crystal's structure and ground state.", "Its Eu has a moment of about 6 μB, which marks it as trivalent, or nearly so. The real trivalent ion has no moment in its ground state, since its orbital moment, which is left out here, cancels its spin. r²SCAN+rVV10 also puts its one empty majority-spin 4f level at or just above the Fermi level, which closes any real gap or makes it far too narrow.", "The magnetic order is undecided, since the lowest states are too close to rank with confidence."]}, "run_times": {"this_property": ["r²SCAN+rVV10 single point with band energies, 6 runs (42 atoms, 96 k-points, spin-polarised): from 41 s (bands at 1 k-point) to 2.0 min (bands at 232 k-points) on 16 vCPUs (AMD EPYC), summing to 8.1 min.", "BoltzTraP2, band interpolation and Boltzmann transport (42 atoms, 13 bands, 573 irreducible k-points): 7 s on 4 vCPUs (AMD EPYC).", "Together these used 2.2 vCPU-hours."]}}